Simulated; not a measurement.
{"material": "amorphous Sr₀.₆Be₀.₄O₁ on GaN", "family": "amorphous insulators on GaN and silicon carbide", "design": {"channel": "GaN", "host": "Sr", "guest": "Be", "share": 0.4, "nitrogen": 0}, "what": "one cell of amorphous Sr₀.₆Be₀.₄O₁", "formula": "Be23Sr35O58", "method": "Quenched from the melt with the learned potential PET-MAD, which also gave the vibrations, and relaxed with its cell in r²SCAN (our DFT code). The gap with vibrations is from one snapshot, so its difference from the gap at rest is noisy. A gap is at Γ. It passes over one filled level for every 20 anions, and up to as many empty ones that are spread over fewer than ten atoms. The optical permittivity is from r²SCAN in VASP.", "check_against_measurements": {"summary": "Barriers for holes were compared with 18 photoemission values from three groups, mostly of simple oxides on GaN. A change of insulator within one group's values was 0.63 eV off, against 1.03 eV for predicting no change, but among the metal oxides alone it was hardly better than predicting no change. Barriers for electrons failed the same check (1.6 eV off, no better than no change), and oxynitrides, the interface's own dipole and the other properties are unchecked.", "properties": {"barrier for holes": {"bar": "missed, with an error in a change of 0.63 eV, where 0.5 was allowed and predicting no change gives 1.03", "least_change_taken_as_resolved": "0.65 eV"}}, "failed": {"barrier for electrons": "an error in a change of 1.63 eV, against a bar of 0.50 and 1.60 for predicting no change"}}, "caveats": ["The hybrid's gaps of these glasses can miss those of real films by about 2 eV either way. Silica's is 9.9 eV against a measured 8.9 (Afanas'ev and Stesmans, 2000), and MgO's barriers on GaN are 2.3 eV for holes and 0.1 for electrons, against a measured 1.2 and 2.8 (Supardan and colleagues, 2019)."], "caution": "Some of these results are doubtful; see the notes after them.", "quench_ps": 14.4, "partly_crystallised": false, "density_g_cm3": 3.867, "optical_permittivity_zz": 3.005, "gap_ev": {"r2scan": 3.234, "hse06": 4.227, "dielectric_dependent_pbe0": 5.684, "dielectric_dependent_pbe0_with_vibrations": 5.366}, "cations": {"Be": {"anions_around": 3.087, "median_bond_angstrom": 1.556}, "Sr": {"anions_around": 5.657, "median_bond_angstrom": 2.538}}, "largest_force_left_ev_angstrom": 0.018, "structure_from_learned_potential": {"lattice_angstrom": [[12.158, 0.0, 0.0], [0.0, 12.158, 0.0], [0.0, 0.0, 12.158]], "sites_fractional": [["Be", 0.5183, 0.7493, 0.6394], ["O", 0.4003, 0.2364, 0.7166], ["O", 0.4472, 0.8294, 0.5723], ["Sr", 0.674, 0.5331, 0.2103], ["O", 0.4549, 0.4369, 0.5318], ["Sr", 0.6441, 0.7317, 0.8399], ["Be", 0.0649, 0.5421, 0.7538], ["Be", 0.6557, 0.1142, 0.0948], ["O", 0.8578, 0.7636, 0.8121], ["Sr", 0.266, 0.0109, 0.2499], ["O", 0.2937, 0.0651, 0.0235], ["O", 0.0113, 0.628, 0.1349], ["Sr", 0.3206, 0.9784, 0.629], ["Sr", 0.1017, 0.8015, 0.1358], ["Sr", 0.2778, 0.6912, 0.684], ["O", 0.8452, 0.2455, 0.4557], ["O", 0.607, 0.5452, 0.412], ["Sr", 0.0995, 0.2999, 0.9949], ["Sr", 0.3089, 0.3981, 0.8162], ["O", 0.5768, 0.1057, 0.7391], ["Be", 0.5457, 0.437, 0.4421], ["Be", 0.8114, 0.2216, 0.575], ["O", 0.9188, 0.0513, 0.0642], ["O", 0.3132, 0.8326, 0.1474], ["Be", 0.4294, 0.8608, 0.4473], ["Be", 0.318, 0.7194, 0.2038], ["O", 0.0383, 0.5794, 0.8712], ["O", 0.6643, 0.1716, 0.9769], ["O", 0.644, 0.7378, 0.6225], ["O", 0.3669, 0.4375, 0.2827], ["O", 0.0801, 0.5416, 0.3646], ["O", 0.9466, 0.09, 0.2737], ["Sr", 0.095, 0.8319, 0.4932], ["Sr", 0.3301, 0.3069, 0.4337], ["Sr", 0.4051, 0.6104, 0.9688], ["Sr", 0.5654, 0.9936, 0.921], ["O", 0.2158, 0.6541, 0.4935], ["O", 0.8496, 0.4628, 0.285], ["O", 0.2327, 0.2055, 0.8564], ["Be", 0.1584, 0.5835, 0.9235], ["Be", 0.4255, 0.5012, 0.19], ["O", 0.9716, 0.5252, 0.6665], ["Sr", 0.9215, 0.6459, 0.3025], ["O", 0.7466, 0.9211, 0.4122], ["O", 0.7234, 0.5396, 0.8151], ["O", 0.8019, 0.0946, 0.5999], ["Sr", 0.0543, 0.8041, 0.8399], ["Be", 0.9967, 0.9993, 0.3456], ["O", 0.7267, 0.7236, 0.2133], ["Sr", 0.3154, 0.8729, 0.9514], ["Be", 0.9982, 0.0817, 0.1565], ["Be", 0.8905, 0.4382, 0.1643], ["Sr", 0.5619, 0.245, 0.5918], ["Sr", 0.4, 0.6105, 0.4017], ["O", 0.1396, 0.284, 0.4779], ["Be", 0.4614, 0.1358, 0.7651], ["O", 0.0826, 0.9174, 0.3052], ["O", 0.2134, 0.481, 0.9793], ["Sr", 0.1134, 0.4741, 0.5429], ["Be", 0.2836, 0.1908, 0.7353], ["Be", 0.1207, 0.1944, 0.5658], ["O", 0.993, 0.3609, 0.1499], ["Be", 0.9631, 0.9589, 0.9815], ["O", 0.8951, 0.7653, 0.4766], ["O", 0.8023, 0.451, 0.0686], ["Sr", 0.6466, 0.9598, 0.6074], ["O", 0.3561, 0.9644, 0.4293], ["O", 0.5014, 0.7983, 0.9654], ["O", 0.2212, 0.6972, 0.9143], ["O", 0.1854, 0.5189, 0.7221], ["O", 0.2149, 0.1506, 0.6416], ["O", 0.3884, 0.1522, 0.329], ["O", 0.1155, 0.1209, 0.1292], ["O", 0.5384, 0.0813, 0.4826], ["O", 0.4085, 0.6299, 0.1765], ["Sr", 0.9949, 0.2779, 0.3359], ["Sr", 0.7754, 0.1225, 0.8064], ["O", 0.9216, 0.9718, 0.8494], ["Sr", 0.5108, 0.2758, 0.2303], ["Sr", 0.8833, 0.6378, 0.989], ["Sr", 0.8354, 0.6713, 0.6507], ["O", 0.0104, 0.1448, 0.5987], ["O", 0.4788, 0.7891, 0.3586], ["Sr", 0.8055, 0.9105, 0.1637], ["Sr", 0.6631, 0.7431, 0.4122], ["O", 0.4676, 0.6823, 0.7332], ["O", 0.7107, 0.9235, 0.81], ["O", 0.9427, 0.2487, 0.8801], ["O", 0.1707, 0.8612, 0.6791], ["O", 0.2232, 0.6784, 0.2758], ["Sr", 0.1534, 0.5057, 0.1785], ["O", 0.9357, 0.8374, 0.0287], ["Sr", 0.0576, 0.1012, 0.7863], ["Sr", 0.5305, 0.8182, 0.1632], ["Be", 0.4354, 0.0681, 0.4123], ["Be", 0.167, 0.0521, 0.037], ["O", 0.685, 0.1898, 0.1905], ["O", 0.5969, 0.3274, 0.4048], ["Sr", 0.5633, 0.5167, 0.6932], ["O", 0.9488, 0.9801, 0.4666], ["Be", 0.3059, 0.1132, 0.9098], ["O", 0.6296, 0.9904, 0.1098], ["Be", 0.1704, 0.6276, 0.3781], ["Be", 0.9199, 0.0759, 0.5494], ["Sr", 0.7187, 0.116, 0.3699], ["Be", 0.83, 0.8859, 0.8272], ["O", 0.753, 0.3105, 0.6465], ["O", 0.4792, 0.4643, 0.8574], ["O", 0.1092, 0.963, 0.9683], ["O", 0.3815, 0.0519, 0.8252], ["Be", 0.8579, 0.8853, 0.4532], ["Sr", 0.8665, 0.4073, 0.7838], ["O", 0.516, 0.4496, 0.1168], ["Sr", 0.7686, 0.4182, 0.4578], ["Sr", 0.8401, 0.2379, 0.0648], ["Sr", 0.6256, 0.395, 0.9588]]}, "structure_after_r2scan": {"lattice_angstrom": [[12.2, 0.131, 0.101], [0.131, 12.2, 0.271], [0.101, 0.271, 12.13]], "sites_fractional": [["Be", 0.5158, 0.7506, 0.642], ["O", 0.3813, 0.2235, 0.6817], ["O", 0.436, 0.824, 0.5738], ["Sr", 0.672, 0.5281, 0.2172], ["O", 0.461, 0.4335, 0.5363], ["Sr", 0.6442, 0.7362, 0.8386], ["Be", 0.0658, 0.5431, 0.7603], ["Be", 0.6528, 0.1156, 0.0917], ["O", 0.8572, 0.7699, 0.816], ["Sr", 0.2722, 0.0154, 0.2461], ["O", 0.2979, 0.0587, 0.0149], ["O", 0.0147, 0.6341, 0.1396], ["Sr", 0.3039, 0.9738, 0.6229], ["Sr", 0.0988, 0.8099, 0.1424], ["Sr", 0.28, 0.6841, 0.6855], ["O", 0.8492, 0.2519, 0.4517], ["O", 0.611, 0.5536, 0.4235], ["Sr", 0.1067, 0.3026, 0.9971], ["Sr", 0.3161, 0.3883, 0.8115], ["O", 0.5684, 0.1102, 0.736], ["Be", 0.5515, 0.443, 0.4461], ["Be", 0.8373, 0.2174, 0.5762], ["O", 0.9252, 0.0447, 0.0779], ["O", 0.3088, 0.8345, 0.1454], ["Be", 0.4284, 0.8617, 0.4482], ["Be", 0.3139, 0.7195, 0.2011], ["O", 0.0447, 0.5866, 0.8752], ["O", 0.6686, 0.1745, 0.9727], ["O", 0.6422, 0.7519, 0.6232], ["O", 0.3693, 0.4408, 0.2909], ["O", 0.0816, 0.5342, 0.3665], ["O", 0.9594, 0.1064, 0.2795], ["Sr", 0.0965, 0.8207, 0.4885], ["Sr", 0.3267, 0.3079, 0.4489], ["Sr", 0.4112, 0.6005, 0.9645], ["Sr", 0.5577, 0.0011, 0.9208], ["O", 0.2153, 0.6435, 0.4934], ["O", 0.8523, 0.4618, 0.285], ["O", 0.2316, 0.2041, 0.8488], ["Be", 0.1679, 0.5816, 0.9177], ["Be", 0.4247, 0.5042, 0.1936], ["O", 0.9729, 0.5286, 0.6752], ["Sr", 0.9201, 0.6412, 0.3045], ["O", 0.7687, 0.9184, 0.3757], ["O", 0.7245, 0.5451, 0.8055], ["O", 0.791, 0.0871, 0.5881], ["Sr", 0.0538, 0.8054, 0.8415], ["Be", 0.002, 0.0081, 0.3503], ["O", 0.7223, 0.7173, 0.213], ["Sr", 0.3159, 0.8661, 0.9466], ["Be", 0.0071, 0.0814, 0.1629], ["Be", 0.8891, 0.4364, 0.1633], ["Sr", 0.5738, 0.2434, 0.5827], ["Sr", 0.4004, 0.6135, 0.4031], ["O", 0.1306, 0.2852, 0.4899], ["Be", 0.4476, 0.1298, 0.7439], ["O", 0.0866, 0.9259, 0.3065], ["O", 0.2227, 0.4776, 0.9776], ["Sr", 0.1117, 0.4722, 0.5513], ["Be", 0.2671, 0.1846, 0.7231], ["Be", 0.097, 0.1945, 0.5738], ["O", 0.9954, 0.3652, 0.1452], ["Be", 0.9593, 0.9578, 0.9875], ["O", 0.8986, 0.7625, 0.4756], ["O", 0.8, 0.4516, 0.071], ["Sr", 0.6398, 0.9626, 0.6135], ["O", 0.36, 0.9689, 0.4276], ["O", 0.5024, 0.7989, 0.9633], ["O", 0.2317, 0.6927, 0.9033], ["O", 0.1856, 0.5122, 0.7281], ["O", 0.1854, 0.1364, 0.6482], ["O", 0.3821, 0.162, 0.3335], ["O", 0.1219, 0.1191, 0.1219], ["O", 0.5435, 0.0842, 0.4738], ["O", 0.4067, 0.6322, 0.1758], ["Sr", 0.0002, 0.292, 0.3372], ["Sr", 0.768, 0.1277, 0.7995], ["O", 0.9137, 0.9774, 0.8578], ["Sr", 0.5129, 0.2794, 0.2406], ["Sr", 0.8873, 0.642, 0.9953], ["Sr", 0.8359, 0.6755, 0.6581], ["O", 0.9773, 0.1577, 0.6083], ["O", 0.4802, 0.7924, 0.3599], ["Sr", 0.7964, 0.9067, 0.166], ["Sr", 0.6655, 0.7497, 0.4109], ["O", 0.4712, 0.6785, 0.7388], ["O", 0.7064, 0.9292, 0.8128], ["O", 0.9472, 0.253, 0.8896], ["O", 0.1644, 0.8477, 0.672], ["O", 0.2202, 0.6781, 0.2765], ["Sr", 0.1552, 0.5085, 0.1768], ["O", 0.9343, 0.8362, 0.0312], ["Sr", 0.0482, 0.107, 0.8018], ["Sr", 0.5271, 0.8154, 0.1602], ["Be", 0.4365, 0.0727, 0.4108], ["Be", 0.1713, 0.0481, 0.0318], ["O", 0.6823, 0.1873, 0.187], ["O", 0.6076, 0.3404, 0.4002], ["Sr", 0.5683, 0.517, 0.6913], ["O", 0.9531, 0.9784, 0.4723], ["Be", 0.3032, 0.107, 0.8986], ["O", 0.6221, 0.9927, 0.107], ["Be", 0.1707, 0.6191, 0.3784], ["Be", 0.9126, 0.0648, 0.5552], ["Sr", 0.7356, 0.1187, 0.369], ["Be", 0.8261, 0.8911, 0.8332], ["O", 0.7692, 0.3015, 0.652], ["O", 0.4844, 0.4498, 0.8547], ["O", 0.1108, 0.9629, 0.9659], ["O", 0.3725, 0.045, 0.8102], ["Be", 0.8672, 0.8832, 0.4428], ["Sr", 0.8654, 0.4067, 0.7876], ["O", 0.515, 0.4538, 0.1179], ["Sr", 0.7758, 0.4216, 0.465], ["Sr", 0.846, 0.2323, 0.0693], ["Sr", 0.6288, 0.3896, 0.9664]]}, "notes_on_the_results": {"known_limit": "Against 12 measured cases on GaN and SiC, ten of this method's conduction edges were within about 0.8 eV, as often high as low. MgO's was about 3 eV too low, and that of an oxide of Al and Ti 1.5 eV too high. So a change in the barrier for electrons between insulators was no better than predicting none. "}, "run_times": ["r²SCAN and HSE06 on the channel's crystal in our DFT code (4 atoms): 11 s on 16 vCPUs (Intel Xeon).", "melt, quench and vibrations of the glass with PET-MAD, 6 runs (116 atoms): 2,767 to 3,716 s each on 4 vCPUs (AMD EPYC).", "r²SCAN relaxation of the glass in our DFT code, 6 runs (116 atoms): 220 to 583 s each on 16 vCPUs (AMD EPYC, Intel Xeon).", "levels of the glass in our DFT code, once with HSE06 and twice with dielectric-dependent PBE0, 6 runs (116 atoms): 228 to 408 s each on 16 vCPUs (AMD EPYC, Intel Xeon).", "melt and quench of the insulator on the channel with PET-MAD, 10 runs (297 atoms): 1,052 to 1,552 s each on 16 vCPUs (AMD EPYC, Intel Xeon).", "r²SCAN relaxation of the stack in our DFT code, 10 runs (387 atoms): 393 to 773 s each on 16 vCPUs (AMD EPYC, Intel Xeon)."]}